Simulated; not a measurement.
{"material": "amorphous SiO₂/largely crystalline HfO₂ with an oxide layer of 50% Ga and 50% Nb", "family": "dipole layers between amorphous silica and largely crystalline hafnia", "design": {"dopant": "Ga", "codopant": "Nb", "share": 50}, "added_cations_1e14_per_cm2": {"Ga": 3.63, "Nb": 3.63}, "method": "Learned potentials made this structure. NEP89 quenched the two films, and PET-MAD relaxed them, and then, with every mass set to 25 u, melted the middle of the stack at 5000 K, held it at 3200 K for 4.5 ps, cooled it to 1400 K in 9 ps and then to 100 K, and relaxed it. r²SCAN at 500 eV (PAW, Γ point, dipole correction) then relaxed it for up to 12 steps, towards 0.12 eV/Å. Atoms tagged 0 stayed where the potentials put them, and those tagged 2 moved as one body. The undoped stacks' and crystalline oxides' values were calculated beforehand in the DFT code, with the same PAW files. A threshold shift is the vacuum step of a blank, which is the same stack with a layer of HfO₂, less this stack's.", "check_against_measurements": "This method missed its check: for six elements, differences between mean shifts were 0.32 V off, where 0.25 was allowed and predicting no change gives 0.44. That supports a large change's direction, and not its size. The other quantities are unchecked. No measured shift was compared for Ga. No measured shift was compared for Nb.", "limits": "There is no silicon channel, gate metal or fixed charge, and the layer was put at the interface by hand. The potentials have no explicit long-range electrostatics. PET-MAD's energies favour large dipoles more than r²SCAN's do, so it probably exaggerates differences between layers. The slab's free faces can set its gap. The melt's height is fixed by an assumed volume for each oxide, which the added thickness mostly repeats.", "note": "This is one small glass. Its step scatters from glass to glass by 0.6 to 1.2 V, depending on the layer, so only the mean of many is a prediction. A state's shares are as the DFT code divides it among the atoms, and another division would give other shares.", "zero_of_the_shifts": "The blank only adds HfO₂ to HfO₂, which should shift nothing, yet its vacuum step lies 0.26 ± 0.05 V from that of the stack with no layer, for an unknown cause. So the zero of these shifts is unsure by about that much, and those from the blank were mostly more negative than the measured ones. This layer's mean shift is negative from the blank and positive from the stack with no layer, so the calculation doesn't show which way it moves a threshold.", "threshold_shift_of_all_cells_V": {"mean": -0.053, "standard_error": 0.07, "cells": 127, "mean_from_the_stack_with_no_layer": 0.209}, "r2SCAN": {"vacuum_step_hafnia_less_silica_eV": -1.975, "slab_gap_eV": 3.73, "highest_filled_state_shares": {"Si": 0.02, "O": 0.96, "Hf": 0.0, "Nb": 0.02, "Ga": 0.0}, "lowest_empty_state_shares": {"Si": 0.0, "O": 0.35, "Hf": 0.03, "Nb": 0.57, "Ga": 0.05}, "threshold_shift_V": 0.37, "largest_force_left_eV_per_angstrom": 0.055, "dopants": {"Ga": {"effective_coordination_number": 4.07, "oxygen_bond_angstrom": 1.877, "share_of_its_oxygens_on_Si": 0.25, "share_of_its_oxygens_on_Hf": 0.42}, "Nb": {"effective_coordination_number": 4.8, "oxygen_bond_angstrom": 1.935, "share_of_its_oxygens_on_Si": 0.25, "share_of_its_oxygens_on_Hf": 0.38}}, "Si_O_Si_bridges": 43, "oxygens_on_one_Si": 10, "O_O_bonds": 0}, "structure_from_the_learned_potentials": {"cell_angstrom": [10.5, 10.5, 30.0], "elements": "Si Si O O Si O O Si O Si Si Si O O O O Si Si O O O O Si O O O O O Si O Si O O O O O Si O Si O Si O O O O O O O O O Si O Si Si Si Si O Si O O O O O Si Si O O O O O O Si O Hf O Hf O O O O O O O O O Hf O Hf Hf O O O O O O Hf Hf O Hf Hf O O O O O O Hf Hf O Hf Hf Hf O O Hf O Hf O O Hf O Hf O O Hf Hf O Hf O O O O O O Hf O O O O Hf O Hf O O Nb Ga Nb O Ga O O O O O O Ga Nb Nb O O O O Ga O O O O O", "tags": "011000010001101000101101010110100101011010111000000101110001111011010101222121111121211212211212111121122221112122212222222212112221112211221111111111111111111111111111", "positions_angstrom": [[4.136, 7.156, 6.658], [7.955, 9.0, 12.624], [7.76, 3.155, 11.594], [8.192, 3.64, 8.976], [0.783, 10.255, 6.31], [3.46, 0.611, 9.342], [5.888, 6.121, 8.877], [4.273, 6.277, 11.963], [10.328, 5.417, 8.255], [1.398, 2.364, 6.804], [1.23, 7.497, 6.229], [7.635, 7.894, 17.993], [9.024, 9.644, 11.563], [1.045, 3.868, 6.38], [2.975, 2.72, 10.769], [9.166, 0.664, 9.175], [3.33, 0.616, 7.735], [4.938, 7.411, 9.274], [4.919, 6.452, 13.426], [4.761, 0.127, 7.196], [6.451, 3.341, 13.981], [4.624, 5.425, 18.743], [5.347, 4.935, 7.855], [4.16, 0.323, 11.817], [4.253, 4.158, 8.764], [4.068, 9.012, 13.567], [7.31, 9.97, 7.411], [1.226, 6.292, 10.234], [10.377, 9.267, 10.753], [4.71, 5.647, 6.539], [8.79, 3.707, 10.464], [0.608, 2.029, 8.185], [0.932, 1.259, 5.675], [0.684, 0.164, 10.334], [3.703, 7.352, 8.217], [4.543, 4.823, 11.345], [5.804, 9.42, 7.48], [5.28, 2.338, 10.386], [9.015, 6.011, 12.368], [8.168, 1.87, 7.03], [10.5, 1.457, 9.592], [9.794, 10.191, 6.906], [5.532, 0.845, 13.994], [6.414, 9.44, 12.342], [2.703, 6.579, 12.335], [0.265, 6.257, 5.786], [1.03, 7.616, 7.859], [5.348, 8.243, 6.411], [2.071, 10.156, 7.328], [5.714, 8.797, 8.983], [7.937, 3.423, 7.403], [10.13, 2.751, 10.507], [8.584, 0.428, 7.654], [3.959, 1.368, 10.653], [4.271, 3.639, 10.3], [1.247, 6.928, 11.733], [6.418, 3.913, 7.226], [10.377, 4.962, 6.693], [2.784, 7.264, 5.801], [4.617, 7.378, 10.836], [1.012, 8.529, 11.669], [9.006, 5.279, 10.885], [3.982, 5.922, 15.997], [0.256, 6.779, 9.024], [5.078, 10.166, 12.996], [8.35, 9.559, 14.096], [2.973, 2.084, 7.105], [9.913, 8.054, 9.69], [0.846, 8.879, 5.459], [0.075, 6.314, 12.649], [8.918, 4.305, 6.448], [7.844, 3.418, 13.192], [3.569, 0.255, 24.477], [10.189, 7.253, 23.013], [6.055, 2.003, 22.713], [8.478, 5.399, 20.366], [6.053, 5.502, 22.72], [9.865, 7.204, 20.921], [7.462, 5.001, 18.526], [7.216, 3.722, 20.612], [4.754, 7.244, 20.914], [9.696, 1.236, 15.98], [0.804, 9.001, 22.721], [2.099, 7.338, 20.982], [0.801, 5.504, 22.727], [4.412, 7.233, 17.553], [7.319, 1.992, 18.661], [2.276, 2.004, 24.105], [8.826, 9.073, 20.358], [8.818, 3.752, 24.482], [8.778, 2.008, 22.518], [6.316, 7.452, 17.242], [9.963, 0.368, 20.838], [3.531, 2.01, 22.521], [1.747, 0.277, 17.403], [10.189, 3.753, 23.01], [3.46, 1.835, 20.436], [7.454, 0.208, 20.592], [0.646, 3.809, 18.564], [8.535, 2.083, 20.408], [6.054, 9.002, 22.718], [4.322, 1.018, 16.278], [9.818, 3.753, 20.755], [3.53, 9.001, 22.525], [3.567, 3.752, 24.48], [8.776, 5.502, 22.525], [2.275, 5.502, 24.11], [3.54, 8.829, 20.373], [0.008, 8.971, 19.135], [0.769, 0.435, 19.128], [2.275, 9.001, 24.108], [6.057, 0.218, 19.14], [8.818, 0.255, 24.472], [8.816, 7.253, 24.483], [7.524, 9.001, 24.106], [9.922, 5.557, 18.915], [10.192, 0.253, 23.005], [6.376, 3.752, 24.531], [3.526, 5.502, 22.523], [7.526, 2.004, 24.102], [3.566, 7.252, 24.478], [4.942, 0.253, 23.007], [6.379, 0.255, 24.531], [1.126, 3.751, 24.537], [3.512, 5.664, 20.447], [7.524, 5.501, 24.108], [8.845, 7.25, 17.1], [5.869, 3.763, 18.871], [1.129, 0.254, 24.531], [1.126, 7.255, 24.541], [6.376, 7.253, 24.534], [7.152, 1.48, 16.012], [4.775, 0.185, 20.872], [2.319, 10.496, 20.301], [4.938, 3.752, 23.006], [8.778, 8.999, 22.523], [1.753, 5.07, 19.746], [4.872, 9.124, 18.799], [0.804, 2.005, 22.718], [4.939, 7.251, 23.007], [4.388, 3.756, 20.77], [0.887, 7.035, 19.426], [9.433, 3.818, 16.904], [9.863, 1.968, 18.718], [2.197, 4.845, 15.704], [8.797, 5.461, 17.307], [3.61, 7.415, 14.563], [1.32, 5.434, 17.229], [0.043, 2.423, 14.777], [8.136, 7.368, 12.482], [1.744, 2.344, 19.575], [8.905, 2.266, 13.771], [1.56, 1.304, 14.608], [1.94, 6.54, 14.754], [4.797, 1.886, 18.959], [8.28, 0.677, 14.809], [5.378, 2.44, 15.338], [2.523, 1.453, 16.169], [5.766, 3.462, 16.862], [3.584, 3.268, 15.207], [8.482, 4.901, 13.428], [7.746, 9.498, 18.366], [8.53, 2.158, 17.174], [2.766, 7.622, 18.721], [0.858, 4.043, 14.651], [1.792, 3.03, 17.01], [3.801, 8.44, 16.078], [7.766, 7.382, 19.601]]}, "structure_after_r2SCAN": {"cell_angstrom": [10.5, 10.5, 30.0], "elements": "Si Si O O Si O O Si O Si Si Si O O O O Si Si O O O O Si O O O O O Si O Si O O O O O Si O Si O Si O O O O O O O O O Si O Si Si Si Si O Si O O O O O Si Si O O O O O O Si O Hf O Hf O O O O O O O O O Hf O Hf Hf O O O O O O Hf Hf O Hf Hf O O O O O O Hf Hf O Hf Hf Hf O O Hf O Hf O O Hf O Hf O O Hf Hf O Hf O O O O O O Hf O O O O Hf O Hf O O Nb Ga Nb O Ga O O O O O O Ga Nb Nb O O O O Ga O O O O O", "tags": "011000010001101000101101010110100101011010111000000101110001111011010101222121111121211212211212111121122221112122212222222212112221112211221111111111111111111111111111", "positions_angstrom": [[4.136, 7.156, 6.658], [8.043, 8.859, 12.643], [7.863, 3.065, 11.647], [8.192, 3.64, 8.976], [0.783, 10.255, 6.31], [3.46, 0.611, 9.342], [5.888, 6.121, 8.877], [4.332, 6.214, 11.945], [10.328, 5.417, 8.255], [1.398, 2.364, 6.804], [1.23, 7.497, 6.229], [8.065, 7.433, 18.107], [9.098, 9.566, 11.613], [1.045, 3.868, 6.38], [3.097, 2.665, 10.847], [9.166, 0.664, 9.175], [3.33, 0.616, 7.735], [4.938, 7.411, 9.274], [5.05, 6.38, 13.385], [4.761, 0.127, 7.196], [6.728, 3.184, 14.116], [5.041, 5.01, 18.836], [5.347, 4.935, 7.855], [4.324, 0.237, 11.78], [4.253, 4.158, 8.764], [4.149, 8.948, 13.637], [7.31, 9.97, 7.411], [1.261, 6.273, 10.204], [10.438, 9.22, 10.77], [4.71, 5.647, 6.539], [8.822, 3.654, 10.461], [0.608, 2.029, 8.185], [0.932, 1.259, 5.675], [0.698, 0.13, 10.327], [3.703, 7.352, 8.217], [4.665, 4.77, 11.332], [5.804, 9.42, 7.48], [5.363, 2.29, 10.294], [9.132, 5.909, 12.391], [8.168, 1.87, 7.03], [10.518, 1.424, 9.584], [9.794, 10.191, 6.906], [5.703, 0.731, 13.956], [6.496, 9.269, 12.359], [2.766, 6.457, 12.333], [0.265, 6.257, 5.786], [1.03, 7.616, 7.859], [5.348, 8.243, 6.411], [2.071, 10.156, 7.328], [5.714, 8.797, 8.983], [7.937, 3.423, 7.403], [10.174, 2.724, 10.493], [8.584, 0.428, 7.654], [4.064, 1.312, 10.645], [4.346, 3.594, 10.286], [1.335, 6.873, 11.713], [6.418, 3.913, 7.226], [10.377, 4.962, 6.693], [2.784, 7.264, 5.801], [4.617, 7.35, 10.836], [1.104, 8.479, 11.646], [9.059, 5.213, 10.902], [4.288, 5.629, 16.023], [0.256, 6.779, 9.024], [5.191, 10.053, 12.988], [8.45, 9.376, 14.12], [2.973, 2.084, 7.105], [9.923, 8.03, 9.713], [0.846, 8.879, 5.459], [0.182, 6.258, 12.652], [8.918, 4.305, 6.448], [8.068, 3.29, 13.244], [4.014, -0.222, 24.566], [10.634, 6.776, 23.102], [6.5, 1.526, 22.802], [8.899, 4.933, 20.478], [6.498, 5.025, 22.809], [10.327, 6.748, 20.999], [7.879, 4.524, 18.643], [7.663, 3.236, 20.733], [5.196, 6.775, 21.01], [9.984, 0.944, 15.936], [1.249, 8.524, 22.81], [2.557, 6.87, 20.999], [1.246, 5.027, 22.815], [4.853, 6.816, 17.602], [7.73, 1.529, 18.738], [2.721, 1.527, 24.194], [9.3, 8.598, 20.447], [9.262, 3.275, 24.571], [9.223, 1.531, 22.606], [6.771, 6.947, 17.34], [10.417, -0.101, 20.92], [3.976, 1.533, 22.61], [2.029, 0.018, 17.387], [10.634, 3.276, 23.099], [3.887, 1.356, 20.517], [7.901, -0.251, 20.699], [1.034, 3.361, 18.733], [8.962, 1.609, 20.499], [6.499, 8.525, 22.807], [4.582, 0.741, 16.268], [10.268, 3.276, 20.833], [3.974, 8.524, 22.613], [4.012, 3.276, 24.568], [9.22, 5.025, 22.614], [2.72, 5.025, 24.199], [3.988, 8.358, 20.445], [0.454, 8.518, 19.198], [1.2, -0.013, 19.18], [2.72, 8.524, 24.197], [6.5, -0.247, 19.255], [9.263, -0.222, 24.561], [9.261, 6.776, 24.572], [7.969, 8.524, 24.195], [10.319, 5.09, 19.03], [10.637, -0.224, 23.094], [6.821, 3.275, 24.62], [3.971, 5.025, 22.612], [7.971, 1.527, 24.191], [4.011, 6.775, 24.567], [5.387, -0.224, 23.096], [6.824, -0.222, 24.62], [1.571, 3.274, 24.626], [3.943, 5.199, 20.54], [7.969, 5.024, 24.197], [9.3, 6.812, 17.24], [6.255, 3.317, 18.976], [1.574, -0.223, 24.62], [1.571, 6.778, 24.63], [6.821, 6.776, 24.623], [7.435, 1.215, 16.044], [5.219, -0.286, 20.969], [2.786, 10.028, 20.299], [5.383, 3.276, 23.095], [9.223, 8.522, 22.612], [2.185, 4.609, 19.846], [5.346, 8.653, 18.891], [1.249, 1.528, 22.807], [5.384, 6.774, 23.096], [4.83, 3.284, 20.846], [1.342, 6.573, 19.415], [9.822, 3.393, 16.974], [10.265, 1.512, 18.789], [2.51, 4.663, 15.847], [9.202, 5.026, 17.423], [3.881, 7.306, 14.64], [1.684, 5.23, 17.416], [0.295, 2.282, 14.846], [8.216, 7.236, 12.503], [2.157, 1.882, 19.691], [9.16, 2.146, 13.799], [1.817, 1.176, 14.637], [2.24, 6.427, 14.931], [5.215, 1.405, 19.047], [8.547, 0.508, 14.778], [5.658, 2.196, 15.408], [2.807, 1.24, 16.186], [6.06, 3.12, 17.001], [3.881, 3.036, 15.304], [8.698, 4.774, 13.469], [8.178, 9.032, 18.481], [8.878, 1.756, 17.239], [3.204, 7.25, 18.747], [1.169, 3.884, 14.788], [2.181, 2.806, 17.139], [4.395, 8.165, 16.162], [8.196, 6.915, 19.714]]}, "run_times": ["melt and quench of 2 cells with the learned potential PET-MAD, 64 runs (168 atoms): 3,096 to 5,842 s each on 4 vCPUs (AMD EPYC, Intel Xeon).", "r²SCAN relaxation, 127 runs (168 atoms): 116 to 860 s each on 16 vCPUs (AMD EPYC, Intel Xeon).", "HSE06 single point, 4 runs (168 atoms): 423 to 811 s each on 16 vCPUs (AMD EPYC, Intel Xeon)."]}